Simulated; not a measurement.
{"formula": "Ca3PdIn3Si2", "space_group": "P-62m", "property": "optical response and colour of a metal", "method": {"name": "r²SCAN", "program": "dft", "known_error": "In our tests on 21 metals, its reflectance near 633 nm missed the measured one by 4 percentage points in the median, but by 19 to 28 in copper, TiN and AuAl₂, and in an earlier test by 38 in VN."}, "notes": ["The spectrum is that of independent particles, without local fields or spin–orbit coupling. The free electrons' damping isn't calculated, but taken as 0.1 eV. The transitions between bands are smeared by 0.1 eV, and their lifetimes, which would smooth peaks and dips, are left out.", "A reflectance is a flat surface's at normal incidence, and the colour is that of its mirror reflection in daylight. They and ε are means over polarisations. The film is free-standing and has that mean ε, and the sunlight is AM1.5G. The sphere is far smaller than the wavelength, and a value for a range is a mean over photon energy. The dip is the lowest clear local minimum from 390 to 750 nm, and its place is only rough.", "The lowest plasmon is taken as the first energy at which ε₁ rises through zero with an ε₂ under 2, or under 5 if that zero is sharp. The strongest peak of energy loss can lie far higher. Over 8 eV ε₁ often grazes zero, so the plasmon can be many eV wide, and another zero could have counted. Its energy hasn't been tested against measurement."], "structure": {"cell": {"a": 7.279, "c": 4.427}, "sites": [["Ca", "3f", 0.4173, 0, 0], ["Pd", "1a", 0, 0, 0], ["In", "3g", 0.7524, 0, 0.5], ["Si", "2d", "1/3", "2/3", 0.5]], "relaxed_in": "r²SCAN", "starting_structure": "a calculated one from the Alexandria database"}, "values": {"unscreened_plasma_energy_of_free_electrons_eV": 3.25, "least_unscreened_plasma_energy_over_polarisations_eV": 3.18, "polarisation_of_plasmon_and_onset": "none, as they are those of the mean ε", "lowest_plasmon_eV": 12.83, "interband_onset_eV": null, "reflectance_percent": {"450 nm": 53, "550 nm": 58, "633 nm": 55, "650 nm": 53}, "permittivity_at_633_nm": {"ε1": 6.7, "ε2": 26}, "dip_in_reflectance": {"wavelength_nm": 700, "reflectance_percent": 50}, "interband_ε2": {"0.5 eV": 10, "0.75 eV": 19, "1 eV": 22, "1.25 eV": 30, "1.5 eV": 28, "2 eV": 26, "3 eV": 14, "5 eV": 5.4}, "colour_CIELAB": {"L*": 81, "a*": -4, "b*": 4, "C*": 5}, "sunlight_absorbed_by_an_opaque_piece_percent": 45, "daylight_through_a_10_nm_film_percent": 19, "width_of_hyperbolic_range_eV": 0.0, "absorption_of_a_small_sphere_in_water_um2_per_um3": {"400 to 700 nm": 17, "700 to 1350 nm": 4.5}, "mean_interband_ε2_from_800_to_2500_nm": 22}, "ground_state": {"method": "r²SCAN", "program": "dft", "energy_above_hull_meV_per_atom": 63, "magnetic_order": "none"}, "notes_on_the_results": {"notes": ["The free electrons' plasma energy is 3.25 eV (3.2 across c and 3.4 along c). The mean ε₁ first rises through zero at 0.54 eV, but with an ε₂ of 17 that is too damped to count as a plasmon. The lowest zero that is sharp, or has little loss, is the plasmon at 12.83 eV.", "Up to 8 eV, the mean ε₂ of the transitions between bands has local peaks of 30 at 1.3 eV, 26 at 2.0 eV and 10 at 4.2 eV. It is already over 1 at 0.3 eV, the lowest energy that is looked at, so no onset is given. A clear window, in which it stays under 1 just above the plasmon, is looked for only where the plasmon lies under 5 eV.", "At 633 nm, depending on the polarisation, it reflects 54% across c and 57% along c, a contrast of 4 points by the unrounded values.", "Between 0.5 and 5 eV, a small sphere of it in water absorbs with its most prominent peak at 2.91 eV, where its cross-section for each volume is 28 μm² per μm³ and ε is −1.2 + 5.0i for the polarisation that absorbs most. By 5 eV that cross-section has risen further, to 104. The sphere's plasmon needs ε₁ near −3.5 and a small ε₂.", "From 3.02 eV to 4.50 eV, ε₁ is negative for one polarisation and positive for another, and that is the widest of several such stretches. But to count as hyperbolic it has to be larger in size than ε₂ in both, and no such range is 0.05 eV wide. Within that stretch it comes nearest at 3.42 eV, where ε is −8.7 + 12i across c and 4.0 + 5.6i along c."]}, "run_times": {"this_property": ["r²SCAN single point with independent-particle optics (9 atoms, 360 k-points, 126 bands, k·p interpolation between the k-points): 71 s on 4 vCPUs (AMD EPYC)."]}}